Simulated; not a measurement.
{"layers_of": "dmpd", "formula": "C7H11", "series": "Only the coverage changes.", "abbreviations": {"dmpd": "2,4-dimethylpentadienyl, C7H11"}, "face": "Ru(10-11)", "about": "Part of a network of reactions for the thermal atomic layer deposition of Ru on itself. The slab was cut from the crystal at rev-vdW-DF2's lattice (a = 2.711, c = 4.276 Å), and is 6.5 Å thick, with its lowest 50% of atoms held. In rev-vdW-DF2 its surface energy is 10% above that of the lowest face that was tried, (0001). In rev-vdW-DF2's tests of this slab with Cl, CO and an adatom, a finer k-mesh than the energies' moved an energy of adsorption by up to 0.02 eV (1.0%), a wider cell (where the site was the same) by 0.008 eV (0.4%), and more held layers by 0.09 eV (4.8%), where the percentages are of those energies' mean size.", "method": "Plane-wave PAW DFT in our DFT code. rev-vdW-DF2 made the structures and vibrations, from starts that learned potentials proposed, and r²SCAN+rVV10, optB88-vdW and RPBE are single points on those structures. optB88-vdW is close kin to rev-vdW-DF2, so their agreement shows little. RPBE has no dispersion, so it binds large fragments too weakly, to the slab and to each other. A star marks what is adsorbed. Energies are electronic, with no zero-point energy unless they say so. PET-MAD ran with D3 dispersion. The slab is Ru96, with its lowest 48 atoms held, in a cell of 1.59 nm² by 27.5 Å, with a dipole correction. Its k-mesh is 2×2 shifted for structures and 2×2 shifted for energies, which are extrapolated from a Gaussian smearing of 0.2 eV. Each energy had a search for lower electronic states. rev-vdW-DF2's also tested for a magnet, and the other methods have spin only where it found one. Each layer is the lowest that was found with every copy whole and touching the slab, and with no atom of the slab over about 1.8 Å from its site. It has to repeat with the cell, so an order that doesn't fit is missed. Copies may not come within bonding distance, of about 1.25 single bonds, except by metal, Si or B atoms, or as bare P. Nothing here tests a layer against breaking up, or against a compound of the film. The cell holds only a few copies, and some counts can't pack evenly in it. So where the binding jumps, and by how much, depends on the cell as well as on the ligand. ", "known_errors": ["Against 9 binding energies of H, O and small molecules on Ru, Rh and Ir, derived from measurements, the mean absolute error was 0.33 eV (29% of the mean size) in rev-vdW-DF2, 0.49 (43%) in r²SCAN+rVV10, 0.33 (29%) in optB88-vdW and 0.29 (25%) in RPBE. In rev-vdW-DF2, all of them were too strong. RPBE's error is mostly that of NH₃ and two alkanes, which it binds too weakly or not at all. In rev-vdW-DF2, 7 differences between them of over 0.2 eV (0.61 on average) were 25% off, and 100% had the right sign. So rev-vdW-DF2 missed our pass mark (0.2 eV and 25%, with differences under 50% off and 85% right in sign). Trends between faces are barely tested. No measured case had a halogen, a precursor or a large ligand, or was on Mo or a compound.", "Against the 7 densest layers seen in vacuum on Ru and Rh, the mean absolute error was 0.10 of a layer (17% of the mean size) in rev-vdW-DF2, 0.14 (23%) in r²SCAN+rVV10, 0.10 (17%) in optB88-vdW and 0.08 (14%) in RPBE. Ours end where one more molecule binds by under 30 kT, partly at assumed temperatures, and Cl's and Br's were 56% and 31% too dense in rev-vdW-DF2, though slow sticking may limit the measured ones. Against 2 measured falls of binding with coverage on Ru, the mean absolute error was 0.18 eV (41% of the mean size) in rev-vdW-DF2, 0.15 (34%) in r²SCAN+rVV10, 0.18 (40%) in optB88-vdW and 0.07 (16%) in RPBE. So rev-vdW-DF2 met our pass mark (20% in the layers, and 0.2 eV and 50% in the falls). No measured case was of a large ligand, or on Mo or a compound.", "For 42 random fragments and faces, a search twice as long from another seed differed by 0.010 eV a copy on average over 216 counts (4% of their mean change with coverage), and 0.24 at worst, where no atom of the slab had moved by over 0.8 Å. Where one had, it was 0.037 eV a copy on average over 69 counts (11% of their mean change with coverage), and 0.23 at worst.", "In 54 random cases with no spin in the narrower cells, VASP's r²SCAN+rVV10 gave the changes in a copy's mean energy with coverage within 0.011 eV of this program's on average (2.4% of their mean size), and 0.05 eV at worst."], "search": "At each count the learned potential PET-MAD began 48 to 112 relaxations, of ordered and random arrangements and of changes to the lowest. Another learned potential also ranked the lowest, with short anneals. DFT relaxed up to 5 of each count, and a lower one may exist.", "reaction": "7 CH4(g) → dmpd* + 8.5 H2(g)", "how_to_read": "A further copy's energy is the mean for those added since the row before. Structures have z from the clean slab's highest atom, and leave out H. Distances between copies leave out H.", "clean_face_in_rev-vdW-DF2": {"sides_Å": [[12.7, 0.0], [-2.29, 12.49]], "repeats_of_its_smallest_cell": 12, "work_function_eV": 5.2, "highest_atoms_Å": "Ru 9.62 9.63 -2.27; Ru 3.27 9.63 -2.27; Ru 7.88 7.54 -2.27; Ru 1.53 7.54 -2.27; Ru 6.15 5.46 -2.27; Ru 10.76 3.38 -2.27; Ru -0.20 5.46 -2.27; Ru 4.41 3.38 -2.27; Ru 9.03 1.30 -2.27; Ru 2.68 1.30 -2.27; Ru 5.00 11.71 -2.27; Ru -1.34 11.71 -2.27; Ru 10.48 7.14 -1.95; Ru 4.13 7.14 -1.95; Ru 8.74 5.06 -1.95; Ru 2.39 5.06 -1.95; Ru 7.01 2.98 -1.95; Ru 11.62 0.90 -1.95; Ru 0.66 2.98 -1.95; Ru 5.27 0.90 -1.95; Ru 7.60 11.31 -1.95; Ru 1.25 11.31 -1.95; Ru 5.87 9.23 -1.95; Ru -0.48 9.23 -1.95; Ru 7.91 9.29 -0.28; Ru 1.56 9.29 -0.28; Ru 6.17 7.21 -0.28; Ru -0.18 7.21 -0.28; Ru 4.44 5.12 -0.28; Ru 9.05 3.04 -0.28; Ru 10.79 5.12 -0.28; Ru 2.70 3.04 -0.28; Ru 7.32 0.96 -0.28; Ru 0.97 0.96 -0.28; Ru 3.29 11.37 -0.28; Ru 9.64 11.37 -0.28; Ru 10.48 8.91 0.00; Ru 4.13 8.91 0.00; Ru 8.74 6.83 0.00; Ru 2.39 6.83 0.00; Ru 7.01 4.74 0.00; Ru 11.62 2.66 0.00; Ru 0.66 4.74 0.00; Ru 5.27 2.66 0.00; Ru 9.89 0.58 0.00; Ru 3.54 0.58 0.00; Ru 5.86 10.99 0.00; Ru -0.49 10.99 0.00"}, "layers": [{"copies": 1, "per_nm²": 0.6, "each_further_copy_eV": {"rev-vdW-DF2": 3.64, "r²SCAN+rVV10": 4.02, "optB88-vdW": 3.84, "RPBE": 6.58, "range": "2.94 eV, 65% of their mean size (0.38 eV without RPBE)", "signs": "agree"}, "in_rev-vdW-DF2": {"copies_by_their_bonds": {"C to 1 Ru (×2); C to 2 Ru (×3); H to 1 Ru (×3)": 1}, "bonds_to_the_slab_Å": {"C–Ru": "2.14 to 2.48", "H–Ru": "1.92 to 2.00"}, "mean_bader_charge_e": -0.59, "work_function_eV": 4.44, "largest_move_of_a_slab_atom_Å": 0.14, "structure_Å": "C 9.10 -0.58 1.88; C 7.71 -0.93 2.08; C 7.36 -2.02 3.07; C 6.59 -0.08 1.60; C 6.20 1.27 1.97; C 4.78 1.62 1.84; C 7.03 2.06 2.96"}}, {"copies": 2, "per_nm²": 1.3, "each_further_copy_eV": {"rev-vdW-DF2": 3.82, "r²SCAN+rVV10": 4.2, "optB88-vdW": 3.99, "RPBE": 6.79, "range": "2.97 eV, 63% of their mean size (0.38 eV without RPBE)", "signs": "agree"}, "mean_of_all_copies_eV": {"rev-vdW-DF2": 3.73, "r²SCAN+rVV10": 4.11, "optB88-vdW": 3.91, "RPBE": 6.68}, "in_rev-vdW-DF2": {"copies_by_their_bonds": {"C to 1 Ru; C to 2 Ru (×4); H to 1 Ru (×3)": 2}, "bonds_to_the_slab_Å": {"C–Ru": "2.13 to 2.54", "H–Ru": "1.93 to 2.00"}, "to_the_nearest_other_copy_Å": "4.08", "mean_bader_charge_e": -0.66, "work_function_eV": 3.89, "largest_move_of_a_slab_atom_Å": 0.14, "structure_Å": "C 9.09 -0.57 1.88; C 7.70 -0.93 2.08; C 7.35 -2.00 3.08; C 6.59 -0.07 1.59; C 6.20 1.28 1.96; C 4.78 1.62 1.84; C 7.03 2.07 2.95; C 12.62 3.65 1.88; C 12.71 5.09 2.08; C 13.71 5.63 3.08; C 11.67 6.03 1.59; C 10.27 6.17 1.96; C 9.68 7.50 1.84; C 9.65 5.20 2.95"}}, {"copies": 3, "per_nm²": 1.9, "each_further_copy_eV": {"rev-vdW-DF2": 4.25, "r²SCAN+rVV10": 4.68, "optB88-vdW": 4.43, "RPBE": 7.54, "range": "3.29 eV, 63% of their mean size (0.43 eV without RPBE)", "signs": "agree"}, "mean_of_all_copies_eV": {"rev-vdW-DF2": 3.9, "r²SCAN+rVV10": 4.3, "optB88-vdW": 4.09, "RPBE": 6.97}, "in_rev-vdW-DF2": {"copies_by_their_bonds": {"C to 1 Ru; C to 2 Ru (×4); H to 1 Ru (×3)": 3}, "bonds_to_the_slab_Å": {"C–Ru": "2.14 to 2.54", "H–Ru": "1.90 to 1.96"}, "to_the_nearest_other_copy_Å": "3.72", "mean_bader_charge_e": -0.72, "work_function_eV": 3.52, "largest_move_of_a_slab_atom_Å": 0.17, "structure_Å": "C 1.64 5.71 1.83; C 1.70 7.13 2.10; C 2.57 7.57 3.26; C 0.68 8.09 1.58; C -0.70 8.31 1.99; C -1.27 9.64 1.83; C -1.30 7.42 3.06; C 5.11 9.88 1.83; C 5.17 11.30 2.10; C 6.04 11.73 3.26; C 4.15 12.25 1.58; C 2.77 12.47 1.99; C 2.21 13.81 1.83; C 2.17 11.59 3.06; C 10.87 1.55 1.83; C 10.93 2.97 2.10; C 11.80 3.41 3.26; C 9.91 3.92 1.58; C 8.53 4.14 1.99; C 7.96 5.48 1.83; C 7.93 3.26 3.06"}}, {"copies": 4, "per_nm²": 2.5, "each_further_copy_eV": {"rev-vdW-DF2": 5.17, "r²SCAN+rVV10": 5.61, "optB88-vdW": 5.04, "RPBE": 8.58, "range": "3.54 eV, 58% of their mean size (0.57 eV without RPBE)", "signs": "agree"}, "mean_of_all_copies_eV": {"rev-vdW-DF2": 4.22, "r²SCAN+rVV10": 4.63, "optB88-vdW": 4.32, "RPBE": 7.37}, "in_rev-vdW-DF2": {"copies_by_their_bonds": {"C to 1 Ru (×3); C to 2 Ru; C to 3 Ru": 4}, "bonds_to_the_slab_Å": {"C–Ru": "2.15 to 2.43"}, "to_the_nearest_other_copy_Å": "3.40", "mean_bader_charge_e": -0.68, "work_function_eV": 3.46, "largest_move_of_a_slab_atom_Å": 0.2, "structure_Å": "C 6.24 14.16 1.61; C 7.38 13.52 2.25; C 8.34 14.38 3.02; C 7.50 12.11 2.23; C 6.38 11.16 2.21; C 6.70 9.81 1.77; C 5.36 11.32 3.32; C 1.03 7.91 1.61; C 2.17 7.28 2.25; C 3.14 8.14 3.02; C 2.29 5.86 2.23; C 1.17 4.91 2.21; C 1.49 3.56 1.77; C 0.15 5.07 3.32; C -1.80 12.14 1.61; C -0.97 11.13 2.25; C -1.64 10.03 3.02; C 0.45 11.26 2.23; C 1.18 12.54 2.21; C 2.56 12.46 1.77; C 0.84 13.51 3.32; C 5.70 5.89 1.61; C 6.53 4.88 2.25; C 5.85 3.78 3.02; C 7.94 5.02 2.23; C 8.67 6.29 2.21; C 10.06 6.22 1.77; C 8.33 7.26 3.32"}}, {"copies": 5, "per_nm²": 3.2, "each_further_copy_eV": {"rev-vdW-DF2": 9.22, "r²SCAN+rVV10": 10.17, "optB88-vdW": 8.86, "RPBE": 11.01, "range": "2.15 eV, 22% of their mean size (1.31 eV without RPBE)", "signs": "agree"}, "mean_of_all_copies_eV": {"rev-vdW-DF2": 5.22, "r²SCAN+rVV10": 5.73, "optB88-vdW": 5.23, "RPBE": 8.1}, "in_rev-vdW-DF2": {"copies_by_their_bonds": {"C to 1 Ru (×3); C to 2 Ru (×2); H to 1 Ru": 2, "C to 1 Ru": 1, "C to 2 Ru; H to 1 Ru": 1, "C to 1 Ru (×3); C to 2 Ru (×2); H to 1 Ru (×2)": 1}, "bonds_to_the_slab_Å": {"C–Ru": "2.10 to 2.48", "H–Ru": "1.89 to 1.97"}, "to_the_nearest_other_copy_Å": "3.04 to 3.42", "mean_bader_charge_e": -0.53, "work_function_eV": 3.67, "largest_move_of_a_slab_atom_Å": 0.18, "structure_Å": "C 0.21 6.18 6.03; C 0.62 7.37 5.54; C 0.35 8.63 6.34; C 1.30 7.63 4.27; C 1.87 6.78 3.37; C 2.64 7.30 2.23; C 1.93 5.29 3.57; C 7.11 -0.36 1.66; C 7.46 1.04 1.89; C 6.52 1.92 2.64; C 8.83 1.49 1.80; C 9.97 0.72 2.26; C 11.24 1.20 1.79; C 9.86 -0.32 3.34; C 5.94 6.05 1.60; C 5.99 6.76 2.93; C 6.05 5.85 4.13; C 5.85 8.10 3.03; C 5.82 8.92 4.26; C 4.80 9.76 4.49; C 7.03 8.89 5.16; C -0.46 14.49 1.59; C 0.72 13.94 2.25; C 1.30 14.85 3.31; C 1.07 12.56 2.22; C 0.06 11.47 2.19; C 0.53 10.14 1.85; C -1.02 11.66 3.24; C 11.74 5.96 1.56; C 10.36 5.77 1.99; C 10.08 4.70 3.01; C 9.39 6.88 1.99; C 9.91 8.26 2.19; C 9.07 9.36 1.74; C 10.70 8.39 3.47"}}, {"copies": 6, "per_nm²": 3.8, "each_further_copy_eV": {"rev-vdW-DF2": 9.2, "r²SCAN+rVV10": 9.95, "optB88-vdW": 9.17, "RPBE": 12.45, "range": "3.28 eV, 32% of their mean size (0.78 eV without RPBE)", "signs": "agree"}, "mean_of_all_copies_eV": {"rev-vdW-DF2": 5.88, "r²SCAN+rVV10": 6.44, "optB88-vdW": 5.89, "RPBE": 8.83}, "in_rev-vdW-DF2": {"copies_by_their_bonds": {"C to 1 Ru (×3); C to 2 Ru (×2); H to 1 Ru (×2)": 1, "C to 1 Ru; H to 1 Ru": 1, "C to 1 Ru": 1, "C to 2 Ru; H to 1 Ru": 1, "C to 1 Ru (×3); C to 2 Ru (×2); H to 1 Ru": 1, "C to 1 Ru (×2); C to 2 Ru (×3); H to 1 Ru (×3)": 1}, "bonds_to_the_slab_Å": {"C–Ru": "2.09 to 2.40", "H–Ru": "1.80 to 2.00"}, "to_the_nearest_other_copy_Å": "3.06 to 3.37", "mean_bader_charge_e": -0.54, "work_function_eV": 3.5, "largest_move_of_a_slab_atom_Å": 0.22, "structure_Å": "C 8.49 1.32 1.59; C 8.94 2.69 1.87; C 9.89 2.80 3.05; C 7.91 3.77 1.84; C 8.32 5.15 2.08; C 9.63 5.57 1.59; C 7.88 5.90 3.33; C 0.34 1.35 1.81; C 1.20 1.69 2.98; C 2.39 0.82 3.23; C 0.88 2.71 3.83; C 1.53 3.04 5.11; C 1.89 4.30 5.41; C 1.64 1.96 6.16; C 3.89 11.22 2.01; C 3.38 11.83 3.28; C 2.52 10.92 4.13; C 3.80 13.04 3.76; C 3.68 13.65 5.08; C 4.37 14.81 5.31; C 2.92 13.05 6.24; C 7.66 10.70 1.57; C 7.55 10.76 3.07; C 7.30 9.48 3.82; C 7.88 11.90 3.73; C 7.72 12.22 5.15; C 8.49 13.19 5.69; C 6.63 11.57 5.96; C -0.03 5.50 1.91; C -0.03 6.99 2.04; C 0.66 7.37 3.34; C -1.11 7.96 1.74; C -0.91 9.40 1.97; C 0.39 10.01 1.68; C -1.74 10.01 3.08; C 3.71 3.49 1.63; C 4.21 4.81 2.04; C 4.95 4.78 3.35; C 3.60 6.07 1.65; C 4.15 7.39 2.07; C 5.44 7.79 1.60; C 3.76 7.96 3.42"}}], "denser_layers": "The search stopped once further copies bound over 3.5 eV more weakly than a lone one on PET-MAD. Beyond 4 in the cell further copies bind over 3.5 eV more weakly than a lone one in rev-vdW-DF2, so those rows are forced packings. A real layer may saturate well before that.", "whether_the_methods_agree_on_further_copies": {"margin_eV": 0.05, "on_each_member's_sign": {"agree": 6, "disagree": 0}, "on_each_pair's_order": {"agree": 14, "disagree": 1}}, "run_times": ["a search for a fragment's layers with the learned potential PET-MAD (204 atoms): 3,563 s on 16 vCPUs (AMD EPYC).", "anneals by molecular dynamics, and relaxations with a learned potential, and not DFT, 6 runs (114 to 204 atoms): 112 to 202 s each on one shared H100.", "relaxations with a learned potential, and not DFT, 6 runs (114 to 204 atoms): 2 to 4 s each on one shared H100.", "rev-vdW-DF2 relaxation of a slab in our DFT code, 27 runs (96 to 204 atoms): 107 to 2,767 s each on 16 vCPUs (AMD EPYC, Intel Xeon).", "rev-vdW-DF2 single point on a slab in our DFT code, with a search for lower electronic states, 8 runs (96 to 204 atoms): 41 to 2,484 s each on 16 vCPUs (AMD EPYC, Intel Xeon).", "r²SCAN+rVV10 single point on a slab in our DFT code, with a search for lower electronic states, 7 runs (96 to 204 atoms): 284 to 1,480 s each on 16 vCPUs (AMD EPYC, Intel Xeon).", "optB88-vdW single point on a slab in our DFT code, with a search for lower electronic states, 7 runs (96 to 204 atoms): 58 to 232 s each on 16 vCPUs (AMD EPYC, Intel Xeon).", "RPBE single point on a slab in our DFT code, with a search for lower electronic states, 7 runs (96 to 204 atoms): 48 to 215 s each on 16 vCPUs (AMD EPYC, Intel Xeon)."]}